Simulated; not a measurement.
{"material": "amorphous Zr₉₃Ta₇ oxide", "family": "amorphous high-κ oxides", "design": {"base": "Zr", "second": "Ta", "second_percent": 7, "third": null, "third_percent": 0, "fourth": null, "fourth_percent": 0, "nitrogen": 0}, "nominal_atomic_percent": {"O": 67.05, "Ta": 2.31, "Zr": 30.64}, "method": "One cell of this glass, which learned potentials quenched from the melt and DFT then relaxed. One cell's values scatter about the glass's. Springs kept the hot anions from pairing. So fast a quench leaves more disorder than a real glass has, and the composition may really crystallise or unmix. VASP then calculated the cells in r²SCAN+rVV10 at one k-point, without spin. A cell counts as relaxed if no force is over 0.15 eV/Å. A learned potential proposes how the ions follow a strain or a field, and directions in which it slides are pinned. That can leave one cell's modulus a fifth too high. The moduli are Voigt's averages, an upper bound. Neighbours are counted within 1.32 times the cation's usual distance to its three nearest anions, and their means are over the cations. The mean bond length averages each kind of bond's median. The formation energy is from the elements' crystals and molecules, whose runs had their own cutoff and k-meshes, with no correction. The electrons' responses are plain r²SCAN's. The spectrum is of independent electrons on a finer mesh, with the empty bands raised by HSE06's shift. Tauc's line is fitted where α is 30,000 to 200,000 per cm, and no gap is given where it ends well below the cells' lowest transitions. The index is at 633 nm, from ε∞ in a finite field, with that spectrum's dispersion.", "check_against_measurements": {"summary": "Against measurements on dense films and bulk glasses of oxides and oxynitrides, this method's mean error, and its root-mean-square error in a change, were: density 1% low and 5% (45 cases); Young's modulus 18% low and 21% (29 cases); index 1% high and 3% (34 cases); dielectric constant κ 3% low and 37% (76 cases); Tauc gap 13% low and 23% (31 cases, and 1 with no value). Over amorphous materials of all sorts, they were 1% high and 2% for 50 bond lengths, and 1% high and 13% for 53 coordination numbers. No formation energy or thermal conductivity was compared.", "properties": {"density": {"bar": "met", "least_change_taken_as_resolved": "12%"}, "Young's modulus": {"bar": "missed, with an error in a change of 21% (23% among films), against a bar of 11% and 64% for predicting no change", "least_change_taken_as_resolved": "26%"}, "refractive index": {"bar": "missed, with an error in a change of 4.1% among films, against a bar of 3.5% and 19% for predicting no change", "least_change_taken_as_resolved": "7%"}, "dielectric constant κ": {"bar": "missed, with an error in a change of 37% (45% among films), against a bar of 15% and 90% for predicting no change", "least_change_taken_as_resolved": "57%"}, "Tauc gap": {"bar": "missed, with an error in a change of 23%, against a bar of 9% and 39% for predicting no change", "least_change_taken_as_resolved": "26%"}, "mean bond length": {"bar": "missed, with an error in a change of 2.7% among films, against a bar of 2% and 22% for predicting no change", "least_change_taken_as_resolved": "4%"}, "mean coordination number": {"bar": "missed, with an error in a change of 13% (15% among films), against a bar of 10% and 69% for predicting no change", "least_change_taken_as_resolved": "17%"}}}, "known_limit": "In the comparison with measurements, five of nine films with much La or Zr had a calculated κ of 1.6 to 1.8 times the measured one, though two of LaLuO₃ had a third too little. So a rise in κ that comes from adding either may not be real.", "atoms_in_the_cell": {"O": 67, "Ta": 2, "Zr": 31}, "density_g_per_cm3": 5.715, "youngs_modulus_gpa": 138.925, "mean_coordination": 6.576, "mean_bond_length_angstrom": 2.133, "formation_energy_ev_per_atom": -3.61, "static_dielectric_constant": 24.0, "refractive_index": 2.203, "tauc_gap_ev": 5.135, "bulk_modulus_gpa": 123.178, "shear_modulus_gpa": 52.943, "electronic_dielectric_constant": 4.683, "hse06_gap_between_levels_at_gamma_ev": 5.033, "failures": [], "structure_from_the_learned_potential": {"cubic_cell_side_angstrom": 10.742, "positions_angstrom": {"O": [[8.168, 8.453, 4.185], [6.066, 10.297, 0.97], [7.379, 9.081, 6.546], [9.691, 6.343, 10.52], [3.001, 0.952, 8.774], [2.179, 0.081, 5.674], [7.491, 4.746, 10.217], [0.442, 1.372, 2.198], [4.974, 1.227, 4.179], [8.54, 8.342, 1.633], [2.717, 7.047, 9.535], [3.615, 2.75, 6.109], [6.594, 4.8, 1.988], [3.278, 4.831, 4.74], [10.129, 3.271, 9.337], [1.694, 4.33, 0.07], [7.986, 1.307, 6.241], [0.933, 4.26, 2.766], [5.765, 3.835, 4.377], [9.696, 7.109, 5.712], [7.936, 0.071, 3.343], [5.388, 3.333, 9.485], [2.832, 9.808, 3.477], [10.277, 9.126, 10.202], [4.372, 8.784, 6.58], [1.277, 6.894, 1.386], [0.428, 4.86, 5.305], [5.938, 6.53, 4.911], [1.05, 7.445, 4.037], [0.925, 4.929, 8.103], [6.96, 2.234, 0.816], [0.429, 9.552, 2.251], [8.356, 5.125, 5.206], [7.19, 7.36, 10.315], [5.499, 9.204, 4.029], [5.146, 0.495, 6.747], [9.019, 3.539, 6.981], [2.208, 9.997, 0.439], [10.546, 9.411, 4.72], [6.183, 7.228, 1.976], [7.871, 6.166, 7.644], [4.079, 5.657, 7.466], [8.078, 1.786, 9.112], [9.118, 0.81, 0.698], [1.532, 1.78, 0.133], [3.938, 3.96, 2.402], [1.882, 8.934, 7.701], [6.062, 3.68, 7.177], [3.085, 3.516, 8.371], [10.126, 10.443, 6.947], [7.603, 9.604, 9.099], [0.191, 0.77, 9.136], [10.447, 7.259, 8.029], [4.018, 1.894, 0.836], [5.575, 0.642, 9.291], [10.086, 1.094, 4.453], [0.839, 2.206, 7.223], [4.346, 9.149, 9.276], [8.399, 2.968, 3.922], [2.459, 2.001, 3.555], [4.184, 8.787, 1.087], [5.468, 7.28, 8.436], [3.545, 6.799, 2.808], [2.176, 6.796, 6.445], [9.309, 6.14, 2.743], [4.991, 5.563, 10.536], [9.4, 3.507, 1.704]], "Ta": [[4.102, 2.85, 4.28], [3.472, 7.522, 7.814]], "Zr": [[2.08, 2.857, 1.683], [6.059, 5.199, 8.619], [9.93, 8.105, 3.126], [2.497, 4.589, 6.725], [8.639, 3.199, 10.614], [1.522, 0.191, 7.597], [1.966, 5.768, 3.557], [7.9, 6.238, 1.121], [4.07, 10.711, 10.728], [9.894, 5.379, 6.972], [8.715, 10.34, 5.336], [1.111, 0.261, 3.854], [7.553, 7.158, 5.774], [9.025, 7.966, 9.342], [1.023, 6.119, 10.273], [4.625, 2.172, 7.993], [0.612, 8.14, 6.226], [5.253, 5.705, 3.284], [0.321, 0.038, 0.35], [4.217, 10.258, 5.034], [9.119, 1.565, 2.667], [5.841, 9.697, 7.874], [1.356, 2.856, 9.185], [9.546, 1.688, 7.708], [9.745, 4.476, 3.711], [7.368, 0.384, 10.404], [2.42, 8.519, 1.981], [5.4, 3.523, 0.734], [6.783, 9.183, 2.583], [7.394, 3.289, 5.687], [5.155, 7.524, 10.572]]}}, "structure_relaxed_by_dft": {"cubic_cell_side_angstrom": 10.738, "positions_angstrom": {"O": [[8.156, 8.432, 4.176], [6.07, 10.273, 0.959], [7.371, 9.077, 6.536], [9.674, 6.33, 10.514], [3.013, 0.941, 8.782], [2.159, 0.053, 5.681], [7.482, 4.722, 10.232], [0.434, 1.386, 2.193], [4.971, 1.222, 4.189], [8.53, 8.347, 1.626], [2.721, 7.05, 9.553], [3.628, 2.753, 6.111], [6.593, 4.787, 1.996], [3.292, 4.834, 4.738], [10.117, 3.307, 9.302], [1.677, 4.334, 0.083], [7.972, 1.311, 6.228], [0.936, 4.263, 2.774], [5.766, 3.832, 4.377], [9.709, 7.118, 5.724], [7.92, 0.064, 3.343], [5.401, 3.322, 9.481], [2.826, 9.83, 3.465], [10.246, 9.137, 10.189], [4.361, 8.775, 6.579], [1.232, 6.907, 1.389], [0.444, 4.882, 5.299], [5.938, 6.519, 4.911], [1.079, 7.491, 4.025], [0.942, 4.928, 8.105], [6.967, 2.217, 0.814], [0.428, 9.564, 2.245], [8.359, 5.134, 5.2], [7.183, 7.329, 10.308], [5.48, 9.188, 4.028], [5.141, 0.488, 6.747], [9.029, 3.539, 6.953], [2.202, 9.975, 0.427], [10.519, 9.413, 4.703], [6.166, 7.217, 1.965], [7.886, 6.176, 7.66], [4.08, 5.662, 7.488], [8.09, 1.772, 9.099], [9.124, 0.838, 0.683], [1.548, 1.775, 0.128], [3.946, 3.947, 2.408], [1.887, 8.931, 7.71], [6.074, 3.695, 7.179], [3.087, 3.504, 8.377], [10.127, 10.443, 6.939], [7.592, 9.575, 9.097], [0.192, 0.794, 9.126], [10.467, 7.251, 8.04], [4.022, 1.889, 0.839], [5.59, 0.634, 9.287], [10.067, 1.101, 4.45], [0.856, 2.207, 7.207], [4.334, 9.147, 9.27], [8.391, 2.975, 3.914], [2.45, 2.003, 3.564], [4.177, 8.785, 1.1], [5.468, 7.292, 8.442], [3.526, 6.788, 2.802], [2.18, 6.797, 6.438], [9.309, 6.144, 2.741], [4.979, 5.55, 10.542], [9.391, 3.52, 1.702]], "Ta": [[4.103, 2.851, 4.276], [3.467, 7.532, 7.828]], "Zr": [[2.077, 2.86, 1.679], [6.063, 5.203, 8.62], [9.932, 8.109, 3.107], [2.513, 4.589, 6.731], [8.65, 3.178, 10.603], [1.526, 0.195, 7.613], [1.952, 5.775, 3.591], [7.902, 6.215, 1.122], [4.065, 10.706, 10.724], [9.918, 5.377, 6.976], [8.698, 10.333, 5.338], [1.106, 0.277, 3.854], [7.565, 7.144, 5.763], [9.004, 7.945, 9.324], [1.012, 6.126, 10.269], [4.632, 2.166, 7.995], [0.623, 8.158, 6.215], [5.238, 5.708, 3.283], [0.327, 0.037, 0.343], [4.205, 10.245, 5.038], [9.101, 1.562, 2.669], [5.844, 9.683, 7.874], [1.351, 2.867, 9.186], [9.55, 1.7, 7.685], [9.744, 4.47, 3.692], [7.376, 0.367, 10.394], [2.408, 8.513, 1.994], [5.415, 3.519, 0.734], [6.773, 9.168, 2.583], [7.387, 3.291, 5.678], [5.148, 7.515, 10.588]]}}, "run_times": ["melt and quench on the learned potential PET-MAD-S 1.6 (with VASP's single points, to correct its pressure), 6 runs (97 to 101 atoms): 5,037 to 8,434 s each on 4 vCPUs (AMD EPYC).", "r²SCAN+rVV10 relaxation in VASP, 6 runs (97 to 101 atoms): 297 to 1,126 s each on 16 vCPUs (AMD EPYC, Intel Xeon).", "r²SCAN response to a field in VASP, 4 runs (97 to 100 atoms): 1,077 to 2,203 s each on 16 vCPUs (AMD EPYC, Intel Xeon).", "r²SCAN+rVV10 force constants in VASP, 4 runs (97 to 100 atoms): 565 to 849 s each on 16 vCPUs (AMD EPYC).", "r²SCAN+rVV10 elastic constants in VASP, 6 runs (97 to 101 atoms): 706 to 1,399 s each on 16 vCPUs (AMD EPYC, Intel Xeon).", "HSE06 levels in VASP, 4 runs (97 to 100 atoms): 235 to 419 s each on 16 vCPUs (AMD EPYC).", "r²SCAN optical spectrum in VASP, 4 runs (97 to 100 atoms): 890 to 1,074 s each on 16 vCPUs (AMD EPYC, Intel Xeon)."]}